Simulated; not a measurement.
{"formula": "Zn3Se2S", "space_group": "Cc", "property": "second-order optical susceptibility", "method": {"name": "r²SCAN perturbation theory to third order, for the electrons at low frequency with the ions held", "program": "The DFT code, with our own scripts for the figures over directions", "known_error": "In our tests on 17 crystals with gaps over 1.5 eV in r²SCAN, a main entry was typically 15% from the one measured with infrared light and at worst 3 times it, in NaNO₂, and small entries were far rougher."}, "notes": ["The response has local fields but no excitons, and keeps r²SCAN's own gap, which is about 2.1 eV on its k-mesh, though a mesh can miss the band edges.", "d is half of χ⁽²⁾, in Voigt's notation with x along a, y along b and z normal to both. Symmetry, and Kleinman's at low frequency, gives the entries that aren't listed, and all change sign in the inverted crystal.", "A powder's d is Kurtz and Perry's root mean square over orientations, which ignores phase matching. The largest d is a size, without its sign.", "The remaining notes are on the crystal's structure and ground state.", "The gap in r²SCAN is typically 20 to 30% too narrow, by our tests."], "values": {"powder_d_pm_per_V": 14.8, "largest_d_with_pump_and_harmonic_polarised_alike_pm_per_V": 20.3, "light_polarised_for_that_d": "along z", "d_pm_per_V": {"d33": -20.3, "d12": -14.2, "d11": 14.2, "d32": 10.2, "d31": 10.1, "d13": -0.04}, "refractive_indices_for_light_polarised": {"at θ = 80° from z and φ = 180° from x": 2.464, "along b": 2.465, "at θ = 10° from z and φ = 0° from x": 2.466}, "miller_ratio_pm_per_V": 0.113}, "structure": {"cell": {"a": 6.825, "b": 11.823, "c": 6.822, "beta": 109.44}, "sites": [["Zn", "4a", 0, 0.0775, 0], ["Zn", "4a", 0.0034, 0.2432, 0.513], ["Zn", "4a", 0.0186, 0.4165, 0.0135], ["Se", "4a", 0.3817, 0.084, 0.1335], ["Se", "4a", 0.3826, 0.2521, 0.6334], ["S", "4a", 0.3823, 0.4187, 0.1342]], "relaxed_in": "r²SCAN", "starting_structure": "a calculated one from the Alexandria database"}, "ground_state": {"method": "r²SCAN", "program": "dft", "energy_above_hull_meV_per_atom": 5, "magnetic_order": "none"}, "notes_on_the_results": {"notes": ["Miller's ratio is the powder's d over the cube of the mean linear susceptibility. The run bounds its own numerical error at 0.01 pm/V in an entry of d."]}, "run_times": {"this_property": ["r²SCAN DFPT Raman tensors and χ⁽²⁾ with their ground state (12 atoms, 4×4×4 k-mesh, 6×6×6 k-mesh for the density and further k-points of its own for the field's response): 8.6 min on 16 vCPUs (AMD EPYC)."]}}